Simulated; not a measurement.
{"formula": "Ca4CuAgN2", "space_group": "Amm2", "property": "band gap", "method": {"name": "HSE06, without phonons or spin–orbit coupling", "program": "dft", "known_error": "In our tests HSE06 closed several narrow gaps, of up to 0.3 eV, and an optical one of 0.75 eV. A zero can also be false where the real crystal has a lower symmetry."}, "notes": ["The calculation keeps the crystal's symmetry, so it could miss a gap that needs orbitals or charges to order, or atoms to pair."], "caution": "The crystal's structure or ground state is in some doubt; see the notes after the results.", "structure": {"cell": {"a": 4.84, "b": 3.558, "c": 18.238}, "sites": [["Ca", "2a", 0, 0, 0], ["Ca", "2a", 0, 0, 0.1786], ["Ca", "2b", 0.5, 0, 0.3892], ["Ca", "2b", 0.5, 0, 0.5671], ["Cu", "2a", 0, 0, 0.8157], ["Ag", "2b", 0.5, 0, 0.7508], ["N", "2a", 0, 0, 0.591], ["N", "2b", 0.5, 0, 0.9763]], "relaxed_in": "r²SCAN", "starting_structure": "a calculated one from the Open Quantum Materials Database"}, "values": {"band_gap_eV": 0.0}, "ground_state": {"method": "r²SCAN", "program": "dft", "energy_above_hull_meV_per_atom": 61, "band_gap_eV": 0.0, "magnetic_order": "none"}, "notes_on_the_results": {"notes": ["The valence and conduction bands overlap, by at least 0.15 eV.", "The remaining notes are on the crystal's structure and ground state.", "The ground state's bands, in r²SCAN, touch or overlap only slightly, and that functional can close a real gap."]}, "run_times": {"this_property": ["HSE06 single point with band energies (8 atoms, 120 k-points, bands at 10 k-points): 29 s on 16 vCPUs (AMD EPYC).", "HSE06 single point (8 atoms, 120 k-points): 14 s on 16 vCPUs (AMD EPYC).", "Together these used 11 vCPU-minutes."]}}